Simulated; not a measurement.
{"series": "dissociative adsorption, as the reaction changes (crystal: GaN; face: (10-10); cover of the other sites: none; a guest atom: with one In atom in the nearest like top site that isn't bonded to the site; at two bonded surface atoms (bare Ga and bare N))", "what_changes": "the reaction", "about": "These values are gathered from the members' own records, and the series may have further members that aren't given here. A pair of members is compared in the methods that have both. The methods disagree on it if two put it in opposite orders, each by more than any stated margin, and it's otherwise too close to tell if one is within that margin. Signs are counted likewise. A percentage is null where the mean size is within the margin. Agreement between methods doesn't show that they're right.", "quantities": [{"quantity": "the barrier from the lowest earlier minimum on the surface to the saddle, in eV", "methods_and_checks": ["Plane-wave PAW DFT on slabs in the DFT code, with no zero-point terms. A learned potential proposed the structures, r²SCAN+rVV10 converged them, and any other method is a single point on those. This sort of step missed our check against measurements. Against 3 measured activation energies of hydrides' and HCl's sticking on Si(001) and Ge(001), with zero-point terms added and the lowest of our mechanisms for each, r²SCAN+rVV10 was off by 0.33 eV on average (98% of their mean size), and too low in each. On the same structures the error was 0.26 eV (77%) in HSE06-D3(BJ), 0.21 eV (62%) in rev-vdW-DF2, 0.19 eV (57%) in RPBE. An apparent activation energy of sticking is only a rough measure of the saddle's energy from the gas. RPBE has no dispersion term, so can put a state that dispersion binds, as it does a large adsorbed molecule, far too high. The methods' agreement is therefore also counted without it."], "members": [{"member": "Ga(CH₃)₃(g) → Ga(CH₃)₂* + CH₃*", "r²SCAN+rVV10": 0.06, "HSE06-D3(BJ)": 0.04, "rev-vdW-DF2": 0.04, "RPBE": 0.01, "ωB97M-V": 0.04}, {"member": "NH₃(g) → NH₂* + H*", "note": "Its own record lists a doubt.", "r²SCAN+rVV10": 0.93, "HSE06-D3(BJ)": 0.91, "rev-vdW-DF2": 0.91, "RPBE": 0.88, "ωB97M-V": 0.99}], "agreement": {"margin": 0.03, "all methods but RPBE": {"on_each_member's_sign": {"agree": 2, "disagree": 0}, "on_each_pair's_order": {"agree": 1, "disagree": 0}}, "all methods": {"on_each_member's_sign": {"agree": 1, "disagree": 0, "too_close_to_tell": 1}, "on_each_pair's_order": {"agree": 1, "disagree": 0}}, "HSE06-D3(BJ) against r²SCAN+rVV10": {"on_each_member's_sign": {"agree": 2, "disagree": 0}, "on_each_pair's_order": {"agree": 1, "disagree": 0}, "mean_difference": -0.02, "mean_absolute_difference_as_percent_of_the_mean_size": 4.0, "mean_absolute_difference_in_changes_between_members_as_percent_of_their_mean_size": 0.0}, "rev-vdW-DF2 against r²SCAN+rVV10": {"on_each_member's_sign": {"agree": 2, "disagree": 0}, "on_each_pair's_order": {"agree": 1, "disagree": 0}, "mean_difference": -0.02, "mean_absolute_difference_as_percent_of_the_mean_size": 4.0, "mean_absolute_difference_in_changes_between_members_as_percent_of_their_mean_size": 0.0}, "ωB97M-V against r²SCAN+rVV10": {"on_each_member's_sign": {"agree": 2, "disagree": 0}, "on_each_pair's_order": {"agree": 1, "disagree": 0}, "mean_difference": 0.02, "mean_absolute_difference_as_percent_of_the_mean_size": 8.1, "mean_absolute_difference_in_changes_between_members_as_percent_of_their_mean_size": 9.2}, "RPBE against r²SCAN+rVV10": {"on_each_member's_sign": {"agree": 1, "disagree": 0, "too_close_to_tell": 1}, "on_each_pair's_order": {"agree": 1, "disagree": 0}, "mean_difference": -0.05, "mean_absolute_difference_as_percent_of_the_mean_size": 10.1, "mean_absolute_difference_in_changes_between_members_as_percent_of_their_mean_size": 0.0}}}, {"quantity": "the largest rise on the whole way from the reactants to the products, any desorption included, in eV", "methods_and_checks": ["Plane-wave PAW DFT on slabs in the DFT code, with no zero-point terms. A learned potential proposed the structures, r²SCAN+rVV10 converged them, and any other method is a single point on those. This sort of step missed our check against measurements. Against 3 measured activation energies of hydrides' and HCl's sticking on Si(001) and Ge(001), with zero-point terms added and the lowest of our mechanisms for each, r²SCAN+rVV10 was off by 0.33 eV on average (98% of their mean size), and too low in each. On the same structures the error was 0.26 eV (77%) in HSE06-D3(BJ), 0.21 eV (62%) in rev-vdW-DF2, 0.19 eV (57%) in RPBE. An apparent activation energy of sticking is only a rough measure of the saddle's energy from the gas. RPBE has no dispersion term, so can put a state that dispersion binds, as it does a large adsorbed molecule, far too high. The methods' agreement is therefore also counted without it."], "members": [{"member": "Ga(CH₃)₃(g) → Ga(CH₃)₂* + CH₃*", "r²SCAN+rVV10": 0.06, "HSE06-D3(BJ)": 0.04, "rev-vdW-DF2": 0.04, "RPBE": 0.01, "ωB97M-V": 0.04}, {"member": "NH₃(g) → NH₂* + H*", "note": "Its own record lists a doubt.", "r²SCAN+rVV10": 0.93, "HSE06-D3(BJ)": 0.91, "rev-vdW-DF2": 0.91, "RPBE": 0.88, "ωB97M-V": 0.99}], "agreement": {"margin": 0.03, "all methods but RPBE": {"on_each_member's_sign": {"agree": 2, "disagree": 0}, "on_each_pair's_order": {"agree": 1, "disagree": 0}}, "all methods": {"on_each_member's_sign": {"agree": 1, "disagree": 0, "too_close_to_tell": 1}, "on_each_pair's_order": {"agree": 1, "disagree": 0}}, "HSE06-D3(BJ) against r²SCAN+rVV10": {"on_each_member's_sign": {"agree": 2, "disagree": 0}, "on_each_pair's_order": {"agree": 1, "disagree": 0}, "mean_difference": -0.02, "mean_absolute_difference_as_percent_of_the_mean_size": 4.0, "mean_absolute_difference_in_changes_between_members_as_percent_of_their_mean_size": 0.0}, "rev-vdW-DF2 against r²SCAN+rVV10": {"on_each_member's_sign": {"agree": 2, "disagree": 0}, "on_each_pair's_order": {"agree": 1, "disagree": 0}, "mean_difference": -0.02, "mean_absolute_difference_as_percent_of_the_mean_size": 4.0, "mean_absolute_difference_in_changes_between_members_as_percent_of_their_mean_size": 0.0}, "ωB97M-V against r²SCAN+rVV10": {"on_each_member's_sign": {"agree": 2, "disagree": 0}, "on_each_pair's_order": {"agree": 1, "disagree": 0}, "mean_difference": 0.02, "mean_absolute_difference_as_percent_of_the_mean_size": 8.1, "mean_absolute_difference_in_changes_between_members_as_percent_of_their_mean_size": 9.2}, "RPBE against r²SCAN+rVV10": {"on_each_member's_sign": {"agree": 1, "disagree": 0, "too_close_to_tell": 1}, "on_each_pair's_order": {"agree": 1, "disagree": 0}, "mean_difference": -0.05, "mean_absolute_difference_as_percent_of_the_mean_size": 10.1, "mean_absolute_difference_in_changes_between_members_as_percent_of_their_mean_size": 0.0}}}, {"quantity": "the saddle's energy from the gas, in eV", "methods_and_checks": ["Plane-wave PAW DFT on slabs in the DFT code, with no zero-point terms. A learned potential proposed the structures, r²SCAN+rVV10 converged them, and any other method is a single point on those. This sort of step missed our check against measurements. Against 3 measured activation energies of hydrides' and HCl's sticking on Si(001) and Ge(001), with zero-point terms added and the lowest of our mechanisms for each, r²SCAN+rVV10 was off by 0.33 eV on average (98% of their mean size), and too low in each. On the same structures the error was 0.26 eV (77%) in HSE06-D3(BJ), 0.21 eV (62%) in rev-vdW-DF2, 0.19 eV (57%) in RPBE. An apparent activation energy of sticking is only a rough measure of the saddle's energy from the gas. RPBE has no dispersion term, so can put a state that dispersion binds, as it does a large adsorbed molecule, far too high. The methods' agreement is therefore also counted without it."], "members": [{"member": "Ga(CH₃)₃(g) → Ga(CH₃)₂* + CH₃*", "r²SCAN+rVV10": -1.68, "HSE06-D3(BJ)": -1.81, "rev-vdW-DF2": -1.33, "RPBE": -0.21, "ωB97M-V": -1.74}, {"member": "NH₃(g) → NH₂* + H*", "note": "Its own record lists a doubt.", "r²SCAN+rVV10": -0.76, "HSE06-D3(BJ)": -0.75, "rev-vdW-DF2": -0.63, "RPBE": -0.17, "ωB97M-V": -0.64}], "agreement": {"margin": 0.03, "all methods but RPBE": {"on_each_member's_sign": {"agree": 2, "disagree": 0}, "on_each_pair's_order": {"agree": 1, "disagree": 0}}, "all methods": {"on_each_member's_sign": {"agree": 2, "disagree": 0}, "on_each_pair's_order": {"agree": 1, "disagree": 0}}, "HSE06-D3(BJ) against r²SCAN+rVV10": {"on_each_member's_sign": {"agree": 2, "disagree": 0}, "on_each_pair's_order": {"agree": 1, "disagree": 0}, "mean_difference": -0.06, "mean_absolute_difference_as_percent_of_the_mean_size": 5.7, "mean_absolute_difference_in_changes_between_members_as_percent_of_their_mean_size": 15.2}, "rev-vdW-DF2 against r²SCAN+rVV10": {"on_each_member's_sign": {"agree": 2, "disagree": 0}, "on_each_pair's_order": {"agree": 1, "disagree": 0}, "mean_difference": 0.24, "mean_absolute_difference_as_percent_of_the_mean_size": 19.7, "mean_absolute_difference_in_changes_between_members_as_percent_of_their_mean_size": 23.9}, "ωB97M-V against r²SCAN+rVV10": {"on_each_member's_sign": {"agree": 2, "disagree": 0}, "on_each_pair's_order": {"agree": 1, "disagree": 0}, "mean_difference": 0.03, "mean_absolute_difference_as_percent_of_the_mean_size": 7.4, "mean_absolute_difference_in_changes_between_members_as_percent_of_their_mean_size": 19.6}, "RPBE against r²SCAN+rVV10": {"on_each_member's_sign": {"agree": 2, "disagree": 0}, "on_each_pair's_order": {"agree": 1, "disagree": 0}, "mean_difference": 1.03, "mean_absolute_difference_as_percent_of_the_mean_size": 84.4, "mean_absolute_difference_in_changes_between_members_as_percent_of_their_mean_size": 95.7}}}, {"quantity": "the adsorption energy, in eV", "methods_and_checks": ["Plane-wave PAW DFT on slabs in the DFT code, with no zero-point terms. A learned potential proposed the structures, r²SCAN+rVV10 converged them, and any other method is a single point on those. This sort of step missed our check against measurements. Against 3 measured activation energies of hydrides' and HCl's sticking on Si(001) and Ge(001), with zero-point terms added and the lowest of our mechanisms for each, r²SCAN+rVV10 was off by 0.33 eV on average (98% of their mean size), and too low in each. On the same structures the error was 0.26 eV (77%) in HSE06-D3(BJ), 0.21 eV (62%) in rev-vdW-DF2, 0.19 eV (57%) in RPBE. An apparent activation energy of sticking is only a rough measure of the saddle's energy from the gas. RPBE has no dispersion term, so can put a state that dispersion binds, as it does a large adsorbed molecule, far too high. The methods' agreement is therefore also counted without it."], "members": [{"member": "Ga(CH₃)₃(g) → Ga(CH₃)₂* + CH₃*", "r²SCAN+rVV10": -1.74, "HSE06-D3(BJ)": -1.85, "rev-vdW-DF2": -1.37, "RPBE": -0.22, "ωB97M-V": -1.79}, {"member": "NH₃(g) → NH₂* + H*", "note": "Its own record lists a doubt.", "r²SCAN+rVV10": -1.69, "HSE06-D3(BJ)": -1.67, "rev-vdW-DF2": -1.53, "RPBE": -1.05, "ωB97M-V": -1.63}], "agreement": {"margin": 0.03, "all methods but RPBE": {"on_each_member's_sign": {"agree": 2, "disagree": 0}, "on_each_pair's_order": {"agree": 0, "disagree": 1}}, "all methods": {"on_each_member's_sign": {"agree": 2, "disagree": 0}, "on_each_pair's_order": {"agree": 0, "disagree": 1}}, "HSE06-D3(BJ) against r²SCAN+rVV10": {"on_each_member's_sign": {"agree": 2, "disagree": 0}, "on_each_pair's_order": {"agree": 1, "disagree": 0}, "mean_difference": -0.045, "mean_absolute_difference_as_percent_of_the_mean_size": 3.8, "mean_absolute_difference_in_changes_between_members_as_percent_of_their_mean_size": 260.0}, "rev-vdW-DF2 against r²SCAN+rVV10": {"on_each_member's_sign": {"agree": 2, "disagree": 0}, "on_each_pair's_order": {"agree": 0, "disagree": 1}, "mean_difference": 0.265, "mean_absolute_difference_as_percent_of_the_mean_size": 15.5, "mean_absolute_difference_in_changes_between_members_as_percent_of_their_mean_size": 420.0}, "ωB97M-V against r²SCAN+rVV10": {"on_each_member's_sign": {"agree": 2, "disagree": 0}, "on_each_pair's_order": {"agree": 1, "disagree": 0}, "mean_difference": 0.005, "mean_absolute_difference_as_percent_of_the_mean_size": 3.2, "mean_absolute_difference_in_changes_between_members_as_percent_of_their_mean_size": 220.0}, "RPBE against r²SCAN+rVV10": {"on_each_member's_sign": {"agree": 2, "disagree": 0}, "on_each_pair's_order": {"agree": 0, "disagree": 1}, "mean_difference": 1.08, "mean_absolute_difference_as_percent_of_the_mean_size": 63.0, "mean_absolute_difference_in_changes_between_members_as_percent_of_their_mean_size": 1760.0}}}, {"quantity": "the reaction energy, in eV", "methods_and_checks": ["Plane-wave PAW DFT on slabs in the DFT code, with no zero-point terms. A learned potential proposed the structures, r²SCAN+rVV10 converged them, and any other method is a single point on those. This sort of step missed our check against measurements. Against 3 measured activation energies of hydrides' and HCl's sticking on Si(001) and Ge(001), with zero-point terms added and the lowest of our mechanisms for each, r²SCAN+rVV10 was off by 0.33 eV on average (98% of their mean size), and too low in each. On the same structures the error was 0.26 eV (77%) in HSE06-D3(BJ), 0.21 eV (62%) in rev-vdW-DF2, 0.19 eV (57%) in RPBE. An apparent activation energy of sticking is only a rough measure of the saddle's energy from the gas. RPBE has no dispersion term, so can put a state that dispersion binds, as it does a large adsorbed molecule, far too high. The methods' agreement is therefore also counted without it."], "members": [{"member": "Ga(CH₃)₃(g) → Ga(CH₃)₂* + CH₃*", "r²SCAN+rVV10": -2.53, "HSE06-D3(BJ)": -2.67, "rev-vdW-DF2": -2.23, "RPBE": -1.11, "ωB97M-V": -2.63}, {"member": "NH₃(g) → NH₂* + H*", "note": "Its own record lists a doubt.", "r²SCAN+rVV10": -2.62, "HSE06-D3(BJ)": -2.6, "rev-vdW-DF2": -2.39, "RPBE": -1.95, "ωB97M-V": -2.68}], "agreement": {"margin": 0.03, "all methods but RPBE": {"on_each_member's_sign": {"agree": 2, "disagree": 0}, "on_each_pair's_order": {"agree": 0, "disagree": 1}}, "all methods": {"on_each_member's_sign": {"agree": 2, "disagree": 0}, "on_each_pair's_order": {"agree": 0, "disagree": 1}}, "HSE06-D3(BJ) against r²SCAN+rVV10": {"on_each_member's_sign": {"agree": 2, "disagree": 0}, "on_each_pair's_order": {"agree": 0, "disagree": 1}, "mean_difference": -0.06, "mean_absolute_difference_as_percent_of_the_mean_size": 3.1, "mean_absolute_difference_in_changes_between_members_as_percent_of_their_mean_size": 177.8}, "rev-vdW-DF2 against r²SCAN+rVV10": {"on_each_member's_sign": {"agree": 2, "disagree": 0}, "on_each_pair's_order": {"agree": 1, "disagree": 0}, "mean_difference": 0.265, "mean_absolute_difference_as_percent_of_the_mean_size": 10.3, "mean_absolute_difference_in_changes_between_members_as_percent_of_their_mean_size": 77.8}, "ωB97M-V against r²SCAN+rVV10": {"on_each_member's_sign": {"agree": 2, "disagree": 0}, "on_each_pair's_order": {"agree": 1, "disagree": 0}, "mean_difference": -0.08, "mean_absolute_difference_as_percent_of_the_mean_size": 3.1, "mean_absolute_difference_in_changes_between_members_as_percent_of_their_mean_size": 44.4}, "RPBE against r²SCAN+rVV10": {"on_each_member's_sign": {"agree": 2, "disagree": 0}, "on_each_pair's_order": {"agree": 1, "disagree": 0}, "mean_difference": 1.04, "mean_absolute_difference_as_percent_of_the_mean_size": 40.6, "mean_absolute_difference_in_changes_between_members_as_percent_of_their_mean_size": 833.3}}}]}